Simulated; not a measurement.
{"material": "amorphous Y₂O₃", "defect": "Si in place of Y", "method": "These results are calculated by density functional theory, in the hybrid HSE06 unless a key names another functional. The film is modelled by 6 periodic cells, with no surface, which were chosen from 12 for a low energy and a wide gap. First the learned potential PET-MAD-S 1.6 quenched them from the melt at about 600 K/ps, with springs to keep hot anions from pairing. r²SCAN then aged each by keeping whichever of over 100 local disturbances lowered it, and r²SCAN+rVV10 relaxed it to zero stress. Plain r²SCAN then relaxed its atoms once more. Each site is a random Y atom of a cell. The film only relaxes about the defect, and isn't melted or annealed with it, so an impurity that was there during growth may be bonded otherwise. Our plane-wave PAW DFT code relaxed each charge at fixed volume and spin, first in r²SCAN (500 eV) from distorted starts and from the neighbouring charges' structures, and then in HSE06 (450 eV) from the best of those, at the k-point (¼, ¼, ¼), with Γ too for the band edges. Spin–orbit coupling and zero-point motion are left out. Charged cells have Kumagai and Oba's correction, and vertical levels that of Gake et al., both in our own code, with the film's dielectric constants from perturbation theory in r²SCAN, at Γ in one to three of its cells.", "known_error": "In our tests, mostly on vacancies, H and main-group guests in oxides and nitrides, a site's thermodynamic level in HSE06 moved by 0.05 eV in VASP at the same structures (root mean square), by 0.2 in a cell four times as large, and by 0.2 with 60% more starts, which moved a mean of six sites by 0.1. Most hardly moved, and a few by 1 eV or more. Those starts moved HSE06's vertical levels by 0.4 eV, and formation energies in both HSE06 and r²SCAN by 0.2, apart from two sites in Si₃N₄. Where we compared them, HSE06's gaps of such cells lay from about 1.5 eV under measured ones (SiO₂ and AlN) to about 1 over (Nb₂O₅), so whether a level near an edge is in a real film's gap isn't settled.", "check_against_measurements": "In HSE06, eleven vertical levels in amorphous oxides were 0.9 eV from measured absorption, photoemission and detrapping energies (root mean square), which misses our bar of 0.6, though an absorption also has the attraction that these leave out. The error in a change was 1.2 eV, against 2.1 for predicting none. HSE06's thermodynamic levels in two silicate glasses failed against redox potentials in melts: under 80% of pairs were in order, and changes were worse than predicting none. A melt compensates each charge and these cells don't, and the errors follow the defect's charge, by about 1 eV for each unit.", "definitions": "A level is the Fermi level at which two relaxed charges are equal in energy, whatever barrier lies between them. A vertical level keeps the atoms of its first charge, and has no attraction between electron and hole. Each method's edges are its own highest filled and lowest empty levels of the same cell with nothing added. They can be tail states, and they and the film's own traps can lie on the miscoordinated atoms that a fast quench leaves. U is the level at which a charge gains an electron less that at which it loses one. It is given only at sites where every carrier is on or beside the defect, and the spin on the Si changes in both steps with no bond between anions made or broken, so its mean needn't be the difference of the mean levels. A carrier counts as spread if under about half of it lies in a sphere of 15 atoms' volume. So small a cell can't hold a shallow, hydrogen-like state. A state with no unpaired electron is spin-restricted. Each method has its own state of each charge, which is the lowest that it found, except that one with a spread carrier has to be 0.7 eV lower to count, and one with a carrier trapped elsewhere 0.5 eV. Charges that weren't tried can be lower, as the film itself can trap further carriers. A bond is any contact within 0.45 Å of the covalent radii's sum that no third atom bridges at over 80°. Formation energies have the Fermi level at the method's own valence edge, and exchange atoms with Si and hcp Y. They leave out what the glass itself gained, where undoing the defect shows a gain. If the Si held all the change, its formal valence would be the charge plus 3. An atom's spin or share is that in its Voronoi cell.", "charges_tried": ["+1", "0", "−1"], "site": "1 of 6", "place_angstrom": [9.57, 10.1, 5.76], "bonds_of_the_Y_that_was_there_in_r2scan": "O at 2.14, O at 2.15, O at 2.23, O at 2.32, O at 2.37, O at 2.69 Å", "the_host_cells_atoms_by_number_of_bonds_in_r2scan": {"O": {"3": 5, "4": 50, "5": 8}, "Y": {"5": 7, "6": 25, "7": 10}}, "structure_before_relaxing_made_from_the_r2scan_host": {"lattice_angstrom": [[11.447, -0.63, -0.244], [-0.638, 11.466, -0.022], [-0.244, -0.023, 11.673]], "positions_angstrom": {"O1": [-1.3, 8.05, 9.41], "O2": [4.0, 6.81, 1.07], "O3": [8.8, 2.86, 5.85], "O4": [5.78, 7.63, 10.73], "O5": [1.81, 8.59, 10.9], "O6": [0.43, 0.44, 5.36], "O7": [6.65, 5.48, 5.06], "O8": [5.07, 10.52, 9.45], "O9": [8.83, 3.55, 8.6], "O10": [-0.7, 9.16, 1.56], "O11": [3.19, 5.46, 10.07], "O12": [2.24, 10.98, 5.9], "O13": [8.28, -0.29, 6.14], "O14": [6.26, 0.09, 3.66], "O15": [3.52, 0.38, 0.17], "O16": [0.03, 3.44, 5.48], "O17": [-0.06, -0.43, 8.0], "O18": [3.64, 8.21, 5.31], "O19": [1.57, 3.21, 3.0], "O20": [1.84, 8.87, 2.62], "O21": [0.8, 0.23, 2.47], "O22": [4.72, 2.77, 2.0], "O23": [3.01, 5.08, 6.77], "O24": [7.94, 8.95, 0.89], "O25": [8.37, 0.71, 9.54], "O26": [5.53, 4.9, 7.53], "O27": [2.99, 2.26, 8.83], "O28": [9.39, 0.52, 3.33], "O29": [6.64, 1.1, 11.92], "O30": [5.51, 8.12, 3.34], "O31": [0.7, 2.22, -0.08], "O32": [1.08, 6.11, 1.84], "O33": [-0.35, 8.97, 4.67], "O34": [5.81, 2.56, 5.43], "O35": [0.27, 5.18, 10.81], "O36": [4.89, 10.85, 6.35], "O37": [9.27, 5.97, 3.02], "O38": [9.59, -0.06, 0.45], "O39": [6.35, 5.49, 1.85], "O40": [11.61, 1.63, 8.48], "O41": [9.11, 3.28, -0.02], "O42": [0.09, 5.55, 8.01], "O43": [2.23, 10.83, 8.69], "O44": [5.15, 9.82, 0.6], "O45": [5.81, 1.82, 8.56], "O46": [5.98, 4.23, 10.79], "O47": [6.59, 8.0, 6.32], "O48": [10.36, 3.0, 2.43], "O49": [-0.21, 10.53, -0.76], "O50": [1.36, 8.22, 7.58], "O51": [3.91, 5.42, 4.12], "O52": [2.92, 2.34, 5.83], "O53": [8.22, 9.22, 4.02], "O54": [7.69, 6.01, 8.68], "O55": [8.14, 9.51, 9.65], "O56": [3.49, 0.3, 3.05], "O57": [7.76, 3.11, 3.06], "O58": [9.33, 6.18, -0.13], "O59": [0.42, 6.11, 4.71], "O60": [4.09, 7.62, 8.34], "O61": [9.28, 5.51, 5.91], "O62": [2.62, 3.92, 0.46], "O63": [9.37, 8.07, 6.42], "Y64": [1.16, 10.48, 4.11], "Y65": [1.22, 10.2, 0.86], "Y66": [7.77, 1.39, 4.68], "Y67": [0.34, 4.14, 1.16], "Y68": [1.62, 0.89, 7.28], "Y69": [4.86, 6.48, 6.02], "Y70": [3.28, 9.46, 7.07], "Y71": [6.36, 11.52, 7.91], "Y72": [11.13, 6.74, 6.16], "Y73": [5.57, 5.92, 9.46], "Y74": [9.8, 5.29, 9.64], "Y75": [4.41, 0.82, 4.96], "Y76": [7.59, 4.46, 6.9], "Y77": [2.62, 1.95, 1.62], "Y78": [8.35, 4.93, 1.28], "Y79": [1.99, 4.41, 4.89], "Y80": [5.32, 0.27, 1.66], "Y81": [4.69, 4.58, 0.61], "Y82": [-2.12, 10.66, 2.46], "Y83": [8.75, 1.7, 1.48], "Y84": [0.02, 1.93, 3.84], "Y85": [0.39, 9.52, 9.13], "Y86": [10.55, 3.02, 7.24], "Y87": [8.13, 7.09, 4.72], "Y88": [9.85, 4.14, 4.25], "Y89": [2.1, 6.53, 0.02], "Y90": [10.53, 0.22, 10.05], "Y91": [3.43, 7.42, 3.22], "Y92": [7.4, 2.61, 10.11], "Y93": [6.12, 7.79, 1.3], "Y94": [7.08, 10.56, -0.57], "Y95": [2.21, 6.3, 8.28], "Y96": [4.32, 3.16, 7.29], "Y97": [4.16, 0.7, 9.82], "Y98": [1.54, 3.42, 10.1], "Y99": [4.05, 8.82, 10.4], "Y100": [8.08, 8.0, 8.1], "Y101": [6.09, 9.63, 4.83], "Y102": [5.78, 4.07, 3.63], "Y103": [9.33, 8.27, 11.15], "Y104": [-0.12, 7.55, 2.96], "Si105": [9.57, 10.1, 5.76]}}, "gap_in_hse06_ev": 5.4, "gap_in_r2scan_ev": 4.39, "levels": [{"charges": "+1/0", "above_valence_edge_in_hse06_ev": 4.58, "below_conduction_edge_in_hse06_ev": 0.83, "above_valence_edge_in_r2scan_ev": 3.76, "notes_on_hse06": ["Here a carrier lies mainly on the film's atoms beyond the defect's first neighbours at charge 0, in a trap that the film has anyway or that the defect made."]}, {"charges": "0/−1", "above_valence_edge_in_hse06_ev": 4.38, "below_conduction_edge_in_hse06_ev": 1.02, "above_valence_edge_in_r2scan_ev": 3.71, "notes_on_hse06": ["Here a carrier lies mainly on the film's atoms beyond the defect's first neighbours at charge 0, in a trap that the film has anyway or that the defect made."]}, {"charges": "+1/−1", "above_valence_edge_in_hse06_ev": 4.48, "below_conduction_edge_in_hse06_ev": 0.92, "above_valence_edge_in_r2scan_ev": 3.74}], "vertical_levels": [{"from_charge": "−1", "to_charge": "0", "above_valence_edge_in_hse06_ev": 1.76, "below_conduction_edge_in_hse06_ev": 3.64}], "states_in_hse06": [{"charge": "+1", "unpaired_electrons": 0, "lowest_of_the_charges_tried_at_fermi_levels": "below 4.48 eV", "formation_energy_in_r2scan_ev": -1.03, "correction_included_in_hse06_ev": 0.0, "bonds_of_the_added_Si": "O at 1.62, O at 1.65, O at 1.66, O at 1.67 Å", "unpaired_electrons_tried_in_either_method": [0], "starts": {"HSE06": 1, "r²SCAN": 9}, "largest_force_ev_per_angstrom": 0.031, "relaxed_positions_of_atoms_that_moved_over_0.15_angstrom": {"O1": [-1.3, 8.19, 9.2], "O2": [3.71, 6.77, 1.32], "O4": [5.41, 7.17, 11.06], "O5": [1.89, 8.03, 10.28], "O6": [0.02, 0.36, 5.73], "O7": [6.82, 5.57, 5.03], "O8": [4.99, 10.39, 9.23], "O10": [-0.94, 9.25, 1.47], "O11": [3.25, 5.29, 10.03], "O13": [8.92, -0.1, 6.53], "O14": [6.11, 0.14, 3.64], "O16": [-0.05, 3.7, 5.38], "O17": [-0.22, -0.29, 8.18], "O18": [3.93, 8.29, 5.34], "O19": [1.53, 3.05, 3.1], "O20": [1.53, 9.01, 2.65], "O21": [0.37, 0.03, 2.85], "O22": [4.71, 3.18, 2.01], "O24": [7.78, 8.94, 0.62], "O26": [5.66, 4.8, 7.54], "O27": [3.11, 2.15, 8.93], "O28": [9.12, 0.44, 3.39], "O29": [6.54, 1.1, 11.74], "O30": [4.61, 9.03, 2.83], "O32": [0.67, 5.99, 1.62], "O33": [-0.69, 8.65, 4.52], "O34": [5.64, 2.56, 5.39], "O35": [0.22, 5.0, 10.65], "O36": [5.07, 10.96, 6.26], "O37": [9.21, 5.85, 2.85], "O39": [6.32, 5.69, 1.91], "O42": [0.16, 5.63, 7.88], "O44": [5.13, 9.77, 0.26], "O46": [6.3, 4.37, 10.94], "O47": [6.72, 8.04, 6.12], "O48": [10.28, 2.76, 2.49], "O50": [1.46, 8.3, 7.39], "O51": [3.99, 5.51, 4.23], "O52": [2.82, 2.26, 5.99], "O53": [7.42, 8.75, 3.32], "O54": [7.76, 6.16, 8.54], "O55": [7.86, 9.47, 9.43], "O56": [3.21, 0.32, 3.07], "O57": [7.68, 3.03, 3.21], "O58": [9.39, 6.26, -0.35], "O59": [1.15, 6.46, 4.5], "O60": [4.26, 7.53, 8.25], "O61": [9.44, 5.71, 5.85], "O63": [9.38, 8.97, 6.21], "Y64": [0.78, 10.32, 4.35], "Y65": [0.83, 10.61, 1.15], "Y66": [7.61, 1.36, 4.78], "Y67": [0.1, 3.96, 1.07], "Y68": [1.75, 0.93, 7.46], "Y70": [3.41, 9.54, 7.13], "Y71": [6.48, 11.42, 7.96], "Y72": [11.43, 6.6, 5.91], "Y73": [5.77, 5.87, 9.43], "Y74": [9.95, 5.41, 9.45], "Y75": [4.26, 0.83, 4.92], "Y76": [7.72, 4.61, 6.87], "Y77": [2.87, 2.2, 1.66], "Y78": [8.19, 5.09, 0.93], "Y80": [4.99, -0.42, 1.85], "Y81": [4.73, 4.87, 0.57], "Y82": [-2.45, 10.62, 2.46], "Y83": [8.49, 1.67, 1.56], "Y84": [-0.15, 1.9, 3.97], "Y85": [0.52, 9.43, 9.15], "Y87": [8.32, 7.25, 4.61], "Y88": [9.52, 4.05, 4.09], "Y89": [2.02, 6.32, 0.02], "Y91": [3.07, 7.45, 3.35], "Y93": [5.98, 7.95, 1.46], "Y97": [4.3, 0.62, 9.98], "Y99": [4.07, 8.6, 10.29], "Y100": [8.21, 8.13, 7.84], "Y101": [5.75, 9.49, 4.64], "Y103": [9.23, 8.36, 10.99], "Y104": [-0.3, 7.54, 2.67], "Si105": [9.71, 10.54, 6.49]}}, {"charge": "0", "unpaired_electrons": 1, "carriers": "some trapped elsewhere in the film", "formation_energy_in_r2scan_ev": 2.74, "bonds_of_the_added_Si": "O at 1.62, O at 1.65, O at 1.66, O at 1.67 Å", "atoms_with_most_spin": [{"atom": "Y97", "spin": 0.22, "from_the_added_atom_angstrom": 6.4, "bonds": "O at 2.21, O at 2.31, O at 2.33, O at 2.33, O at 2.43, O at 2.96 Å"}, {"atom": "Y98", "spin": 0.18, "from_the_added_atom_angstrom": 5.8, "bonds": "O at 2.25, O at 2.28, O at 2.29, O at 2.29, O at 2.33, O at 2.43 Å"}, {"atom": "Y77", "spin": 0.13, "from_the_added_atom_angstrom": 7.0, "bonds": "O at 2.12, O at 2.18, O at 2.25, O at 2.41, O at 2.45, O at 2.59 Å"}], "other_minima": [{"uncorrected_energy_over_this_in_hse06_ev": 1.1, "unpaired_electrons": 1, "carriers": "on or beside the defect"}], "unpaired_electrons_tried_in_either_method": [1], "starts": {"HSE06": 2, "r²SCAN": 22}, "largest_force_ev_per_angstrom": 0.011, "relaxed_positions_of_atoms_that_moved_over_0.15_angstrom": {"O1": [-1.3, 8.19, 9.21], "O2": [3.74, 6.76, 1.32], "O4": [5.43, 7.23, 11.02], "O5": [1.9, 8.03, 10.27], "O6": [0.0, 0.37, 5.72], "O7": [6.83, 5.57, 5.05], "O8": [5.0, 10.45, 9.29], "O9": [8.94, 3.66, 8.58], "O10": [-0.95, 9.25, 1.48], "O11": [3.28, 5.26, 10.04], "O13": [8.9, -0.09, 6.52], "O14": [6.1, 0.12, 3.66], "O15": [3.42, 0.12, 0.32], "O16": [-0.04, 3.69, 5.39], "O17": [-0.24, -0.28, 8.17], "O18": [3.92, 8.29, 5.35], "O19": [1.53, 3.04, 3.05], "O20": [1.53, 9.0, 2.65], "O21": [0.36, 0.02, 2.86], "O22": [4.69, 3.16, 2.08], "O24": [7.79, 8.94, 0.63], "O26": [5.66, 4.82, 7.54], "O27": [3.08, 2.13, 8.77], "O28": [9.13, 0.45, 3.38], "O29": [6.61, 1.13, 11.75], "O30": [4.61, 8.98, 2.85], "O31": [0.85, 2.07, -0.04], "O32": [0.66, 6.03, 1.61], "O33": [-0.67, 8.65, 4.55], "O34": [5.66, 2.56, 5.38], "O35": [0.27, 5.0, 10.64], "O36": [5.05, 10.95, 6.27], "O37": [9.2, 5.86, 2.88], "O39": [6.32, 5.65, 1.9], "O42": [0.16, 5.65, 7.87], "O44": [5.17, 9.76, 0.3], "O46": [6.36, 4.42, 10.95], "O47": [6.71, 8.04, 6.14], "O48": [10.3, 2.78, 2.49], "O50": [1.45, 8.3, 7.39], "O51": [4.0, 5.51, 4.25], "O53": [7.43, 8.75, 3.34], "O54": [7.75, 6.17, 8.55], "O55": [7.86, 9.47, 9.45], "O56": [3.19, 0.31, 3.07], "O57": [7.7, 3.03, 3.21], "O58": [9.41, 6.26, -0.33], "O59": [1.15, 6.44, 4.49], "O60": [4.24, 7.56, 8.26], "O61": [9.44, 5.71, 5.85], "O62": [2.5, 4.15, 0.59], "O63": [9.35, 8.99, 6.2], "Y64": [0.78, 10.32, 4.34], "Y65": [0.83, 10.6, 1.14], "Y66": [7.62, 1.36, 4.77], "Y67": [0.18, 3.98, 1.1], "Y68": [1.73, 0.94, 7.43], "Y72": [11.45, 6.58, 5.91], "Y73": [5.75, 5.89, 9.44], "Y74": [9.98, 5.4, 9.47], "Y75": [4.26, 0.84, 4.9], "Y76": [7.72, 4.62, 6.89], "Y77": [2.88, 2.16, 1.57], "Y78": [8.21, 5.08, 0.92], "Y80": [4.95, -0.51, 1.89], "Y81": [4.71, 4.76, 0.55], "Y82": [-2.46, 10.62, 2.46], "Y83": [8.53, 1.68, 1.56], "Y84": [-0.13, 1.91, 3.95], "Y85": [0.51, 9.43, 9.15], "Y87": [8.33, 7.26, 4.63], "Y88": [9.53, 4.05, 4.11], "Y89": [2.04, 6.33, 0.04], "Y91": [3.06, 7.42, 3.35], "Y93": [5.98, 7.91, 1.45], "Y97": [4.24, 0.72, 10.02], "Y98": [1.79, 3.35, 10.17], "Y99": [4.06, 8.67, 10.29], "Y100": [8.21, 8.14, 7.86], "Y101": [5.75, 9.48, 4.66], "Y103": [9.22, 8.36, 10.99], "Y104": [-0.31, 7.55, 2.68], "Si105": [9.68, 10.55, 6.49]}}, {"charge": "−1", "unpaired_electrons": 0, "carriers": "on or beside the defect", "lowest_of_the_charges_tried_at_fermi_levels": "above 4.48 eV", "formation_energy_in_r2scan_ev": 6.44, "correction_included_in_hse06_ev": 0.11, "bonds_of_the_added_Si": "O at 1.69, O at 1.71, O at 1.73 Å", "other_minima": [{"uncorrected_energy_over_this_in_hse06_ev": 0.27, "unpaired_electrons": 0}, {"uncorrected_energy_over_this_in_hse06_ev": 0.35, "unpaired_electrons": 2, "carriers": "some trapped elsewhere in the film"}], "unpaired_electrons_tried_in_either_method": [0, 2], "starts": {"HSE06": 3, "r²SCAN": 33}, "largest_force_ev_per_angstrom": 0.04, "relaxed_positions_of_atoms_that_moved_over_0.15_angstrom": {"O1": [-1.18, 8.14, 9.27], "O2": [3.75, 6.69, 1.44], "O3": [8.62, 2.86, 5.85], "O4": [5.3, 7.16, 11.04], "O5": [2.05, 7.77, 10.3], "O6": [-0.49, 0.93, 6.09], "O7": [6.82, 5.54, 5.05], "O8": [5.41, 10.43, 9.27], "O10": [-1.05, 9.23, 1.84], "O11": [3.49, 4.97, 9.87], "O12": [1.81, 10.95, 6.02], "O13": [8.1, -0.25, 5.83], "O14": [5.92, 0.19, 3.66], "O15": [3.75, 0.68, 0.2], "O16": [-0.08, 3.91, 5.37], "O17": [0.41, -0.39, 8.51], "O18": [4.01, 8.32, 5.35], "O19": [1.57, 2.92, 3.18], "O20": [1.58, 8.54, 2.14], "O21": [0.2, -0.2, 3.47], "O22": [4.68, 3.26, 1.97], "O24": [7.77, 8.91, 0.66], "O26": [5.66, 4.82, 7.54], "O27": [3.09, 2.02, 8.89], "O28": [9.02, 0.53, 3.33], "O29": [6.59, 1.09, 11.76], "O30": [4.64, 9.1, 2.85], "O31": [0.88, 2.1, -0.05], "O32": [0.41, 5.85, 1.7], "O33": [-0.82, 8.37, 4.84], "O34": [5.43, 2.58, 5.29], "O35": [0.31, 5.08, 10.69], "O36": [4.68, 11.03, 6.31], "O37": [9.16, 5.85, 2.92], "O39": [6.33, 5.74, 1.89], "O43": [2.72, 10.35, 9.08], "O44": [5.13, 9.81, 0.2], "O46": [6.4, 4.42, 10.96], "O47": [6.8, 8.05, 6.21], "O48": [10.28, 2.76, 2.5], "O49": [0.0, 10.32, -0.45], "O50": [1.36, 8.21, 7.4], "O51": [4.01, 5.56, 4.27], "O52": [2.71, 2.31, 5.97], "O53": [7.39, 8.74, 3.41], "O54": [7.79, 6.28, 8.54], "O55": [8.38, 9.53, 9.67], "O56": [3.13, 0.25, 2.82], "O58": [9.43, 6.21, -0.31], "O59": [1.26, 6.48, 4.44], "O60": [4.24, 7.5, 8.22], "O61": [9.43, 5.62, 5.91], "O62": [2.55, 4.19, 0.51], "O63": [9.33, 9.42, 6.2], "Y64": [-0.19, 10.32, 5.4], "Y65": [0.77, 10.47, 1.65], "Y66": [7.37, 1.48, 4.62], "Y67": [-0.01, 3.9, 0.98], "Y68": [1.61, 1.08, 7.56], "Y69": [4.96, 6.48, 6.14], "Y72": [11.54, 6.22, 5.99], "Y73": [5.8, 5.89, 9.44], "Y74": [9.99, 5.39, 9.48], "Y75": [3.98, 0.78, 4.86], "Y76": [7.72, 4.64, 6.92], "Y77": [2.85, 2.23, 1.55], "Y78": [8.2, 5.08, 0.98], "Y80": [5.03, -0.33, 1.76], "Y81": [4.72, 4.91, 0.49], "Y82": [-2.59, 10.65, 2.57], "Y83": [8.53, 1.67, 1.51], "Y84": [-0.2, 1.95, 4.03], "Y85": [0.68, 9.36, 9.39], "Y87": [8.28, 7.2, 4.65], "Y88": [9.44, 4.04, 4.1], "Y89": [1.91, 6.43, 0.34], "Y90": [10.62, 0.03, 9.85], "Y91": [3.15, 7.52, 3.39], "Y93": [5.93, 7.97, 1.44], "Y95": [2.33, 6.27, 8.52], "Y97": [4.46, 0.61, 9.98], "Y98": [1.7, 3.39, 10.16], "Y99": [4.09, 8.73, 10.15], "Y100": [8.43, 8.28, 7.95], "Y101": [5.8, 9.62, 4.74], "Y102": [5.72, 4.29, 3.58], "Y104": [-0.26, 7.46, 2.88], "Si105": [8.97, 11.03, 6.6]}}]}